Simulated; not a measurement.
{"formula": "VFe6Si", "space_group": "P4/mmm", "property": "electric field gradients and quadrupole couplings", "method": {"name": "r²SCAN", "program": "dft", "known_error": "In our tests on 74 crystals, none a known magnet or with a U, 83 quadrupole couplings lay typically 10% from the measured ones, but small ones can be far off, and in four salts with nearly degenerate d orbitals Fe's Mössbauer splittings were mostly 1.6 to 3 times too large."}, "notes": ["The gradients are for atoms at rest. Vzz is the tensor's principal value of largest size. A coupling is the size of eQVzz/h, for the isotope's tabulated quadrupole moment Q (Stone, IAEA, INDC(NDS)-0833, 2021). A site's number counts its element's sites in the structure's order.", "The gradients are those of the magnetic state, whose order, uneven filling of the orbitals or slight distortion can give a site a gradient or an asymmetry that the structure's symmetry forbids. Where it makes a site's atoms differ, the largest is given. An NQR line leaves out the hyperfine field of that order, which would split it.", "The remaining notes are on the crystal's structure and ground state.", "r²SCAN puts the magnetic metals Cr, Fe and Co too low in energy beside many of their compounds, so one that has been made can seem unstable, most of all where that element is among its competing phases.", "r²SCAN can give a metal moments that are too large, or that the real one lacks, and can choose the wrong order."], "caution": "Some of these results are doubtful; see the notes after them.", "values": {"sites": {"V": {"Vzz_1e21_V_per_m2": -0.05, "asymmetry": 0.0, "Vzz_axis": "along c", "isotope": "51V", "quadrupole_coupling_size_MHz": 0.061, "highest_NQR_line_MHz": 0.013}, "Fe1": {"Vzz_1e21_V_per_m2": -1.88, "asymmetry": 0.0}, "Fe2": {"Vzz_1e21_V_per_m2": 2.05, "asymmetry": 0.0}, "Fe3": {"Vzz_1e21_V_per_m2": 0.8, "asymmetry": 0.89}, "Si": {"Vzz_1e21_V_per_m2": 0.16, "asymmetry": 0.0}}}, "structure": {"cell": {"a": 4.012, "c": 5.752}, "sites": [["V", "1a", 0, 0, 0], ["Fe", "1b", 0, 0, 0.5], ["Fe", "1c", 0.5, 0.5, 0], ["Fe", "4i", 0, 0.5, 0.2508], ["Si", "1d", 0.5, 0.5, 0.5]], "relaxed_in": "r²SCAN", "starting_structure": "a calculated one from the Open Quantum Materials Database"}, "ground_state": {"method": "r²SCAN", "program": "dft", "energy_above_hull_meV_per_atom": 39, "magnetic_order": "ferrimagnetic"}, "notes_on_the_results": {"notes": ["At V, a coarser mesh of k-points changes the gradient by 40%.", "By Löwdin's projections, V's d orbitals hold 3.91 electrons, and dxy + dx²−y² − (dxz + dyz)/2 − dz² is −0.01, with z along the axis of Vzz. These counts move charge from anions to cations, so they compare only between sites with like neighbours, and to about 0.03 electron. A positive imbalance makes Vzz more positive, but uneven p orbitals, which aren't counted, often outweigh it.", "At Fe1, Fe2, Fe3 and Si, a coarser mesh of k-points may change the gradient by up to a quarter, or by 0.04 × 10²¹ V/m² where it is small.", "Where the asymmetry is near 1, Vzz's sign and axis say little."]}, "run_times": {"this_property": ["r²SCAN single point with electric field gradients, 2 runs (8 atoms, spin-polarised): 37 s (1,936 k-points) and 81 s (4,000 k-points) on 16 vCPUs (AMD EPYC).", "r²SCAN single point (8 atoms, 864 k-points, spin-polarised): 79 s on 4 vCPUs (AMD EPYC).", "Together these used 37 vCPU-minutes."]}}